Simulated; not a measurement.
{"fragment": "O2", "formula": "O2", "covered_by": "dmbd*, 2 in the cell, or 1.2 a nm²", "abbreviations": {"dmbd": "2,3-dimethylbutadiene, C6H10"}, "face": "Ru(10-15)", "about": "Part of a network of reactions for the thermal atomic layer deposition of Ru on itself. The slab was cut from the crystal at rev-vdW-DF2's lattice (a = 2.711, c = 4.276 Å), and is 7.2 Å thick, with its lowest 50% of atoms held. It has narrow (0001) terraces, between steps of both close-packed sorts. In rev-vdW-DF2's tests of this slab with Cl, CO and an adatom, a finer k-mesh than the energies' moved an energy of adsorption by up to 0.01 eV (0.6%), a wider cell (where the site was the same) by 0.01 eV (0.6%), and more held layers by 0.13 eV (7.0%), where the percentages are of those energies' mean size.", "method": "Plane-wave PAW DFT in our DFT code. rev-vdW-DF2 made the structures and vibrations, from starts that learned potentials proposed, and r²SCAN+rVV10, optB88-vdW and RPBE are single points on those structures. optB88-vdW is close kin to rev-vdW-DF2, so their agreement shows little. RPBE has no dispersion, so it binds large fragments too weakly, to the slab and to each other. A star marks what is adsorbed. Energies are electronic, with no zero-point energy unless they say so. PET-MAD ran with D3 dispersion. The slab is Ru100, with its lowest 50 atoms held, in a cell of 1.69 nm² by 25 Å, with a dipole correction. Its k-mesh is 2×2 shifted for structures and 2×2 shifted for energies, which are extrapolated from a Gaussian smearing of 0.2 eV. Each energy had a search for lower electronic states. rev-vdW-DF2's also tested for a magnet, and the other methods have spin only where it found one. In a bond or a structure the slab's atoms are marked (s) and the layer's (l), and z is from the slab's highest atom under the layer alone. Atoms count as bonded within 1.22 times the sum of their covalent radii plus 0.1 Å, and hollows of different stacking aren't told apart. Wavenumbers are with the slab held still, so by the reduced mass the stretch of a bond to one of its atoms is too low, by up to about half where that atom is much the lighter. The layer is held still too, so the stretch of a heavy atom's bond to one of its light atoms can be several times too low. The layer's copies are spectators, and whatever the equation names is added to them. Every structure has that same count, which stay whole on the slab but are arranged anew, and its energy is taken against the layer alone, as its own search arranged it, which needn't be the lowest way. What is added can squeeze the spectators into the rest of a small cell, which can cost more than on a wide face at this coverage. Only a metal atom that is added, bare or in a complex, may bond to spectators, and not if one of its ligands is their like. Any other bond to one counts as another species, and so as another step. Whether such a layer would form, or last at a process's temperature, isn't tested here.", "the_layer_alone_in_rev-vdW-DF2": {"copies_by_their_bonds": {"C to 1 Ru (×3); C to 2 Ru": 1, "C to 1 Ru (×2); C to 2 Ru (×2)": 1}}, "known_errors": ["Against 9 binding energies of H, O and small molecules on Ru, Rh and Ir, derived from measurements, the mean absolute error was 0.33 eV (29% of the mean size) in rev-vdW-DF2, 0.49 (43%) in r²SCAN+rVV10, 0.33 (29%) in optB88-vdW and 0.29 (25%) in RPBE. In rev-vdW-DF2, all of them were too strong. RPBE's error is mostly that of NH₃ and two alkanes, which it binds too weakly or not at all. In rev-vdW-DF2, 7 differences between them of over 0.2 eV (0.61 on average) were 25% off, and 100% had the right sign. So rev-vdW-DF2 missed our pass mark (0.2 eV and 25%, with differences under 50% off and 85% right in sign). Trends between faces are barely tested. No measured case had a halogen, a precursor or a large ligand, or was on Mo or a compound.", "That check is of clean faces. Among spectators only two values were checked, water's binding among O on Ru and CO's barrier to burning among O on Rh (with 0.44 of a layer, against the measured 0.5), and the mean absolute error was 0.18 eV (20% of the mean size) in rev-vdW-DF2, 0.33 (37%) in r²SCAN+rVV10, 0.18 (21%) in optB88-vdW and 0.27 (30%) in RPBE. These are too few for a pass.", "A lower arrangement may exist. A fragment that is no step's reactant has seldom had such a start.", "Of 161 random states and tops on covered faces, a search twice as long from another seed found one lower by over 0.1 eV for 29 (18%), by 1.12 eV at most, and only a higher one for 25. It found one for 1 of the 2 that had none.", "In 14 random cases with no spin in the narrower cells, VASP's r²SCAN+rVV10 gave the saddles' heights over their two ends within 0.008 eV of this program's on average (1.0% of their mean size), and 0.04 eV at worst."], "search": "The learned potential PET-MAD relaxed 56 starts, and then 32 changes to the lowest. The starts brought the free molecule down onto the layer or into a hole in it, or took its poses from the clean face, so a lower form may lie behind a barrier. Some were set aside, as it broke up (8 starts). Another learned potential relaxed the lowest again. DFT relaxed 4 of the proposed structures.", "reaction": "O2(g) → O2*", "its_energy_eV": {"covered": {"rev-vdW-DF2": -2.91, "r²SCAN+rVV10": -2.86, "optB88-vdW": -2.96, "RPBE": -2.26, "range": "0.70 eV, 25% of their mean size (0.10 eV without RPBE)", "signs": "agree"}}, "in_rev-vdW-DF2": {"bonded": "O to 1 Ru (×2)", "bonds_to_the_slab_Å": {"O1–Ru(s)": [1.93], "O2–Ru(s)": [1.93]}, "own_bonds_Å": {"O1–O2": 1.45}, "bader_charge_e": -0.85, "bader_charges_e": {"O1": -0.42, "O2": -0.42}, "work_function_eV": {"the_layer_alone": 4.11, "with_it": 4.32}, "wavenumbers_cm-1": "85 196 212 432 498 601", "to_the_nearest_spectators_Å": ["O2–H(l) 2.73", "O2–H(l) 3.59"], "structure_Å": "O1 0.00 0.00 1.62; O2 0.69 -1.27 1.62; Ru(s) 0.21 0.79 -0.13; Ru(s) 1.44 -1.51 -0.14; H(l) 2.17 -3.42 2.42; H(l) -2.54 -2.78 2.07"}, "notes": ["So that value says nothing of the layer's effect, and isn't given."], "doubts": ["Some of these results are doubtful; see the notes after them."], "notes_on_the_results": {"doubts": ["In rev-vdW-DF2 1 of 4 starts of O2* didn't stay as they were. The lowest of those became 2 O*, 1.69 eV below the given state, which may be short-lived.", "On PET-MAD 8 of 56 starts of O2* broke up, so it may split where it reaches the slab, as most of those starts put it in a ready hole in the layer. Its state is only the lowest that stayed whole."]}, "run_times": ["a search for a fragment's layers with the learned potential PET-MAD (180 atoms): 2,942 s on 16 vCPUs (AMD EPYC).", "anneals by molecular dynamics, and relaxations with a learned potential, and not DFT (132 atoms): 115 s on one shared H100.", "relaxations with a learned potential, and not DFT, 2 runs (132 to 134 atoms): 2 to 3 s each on one shared H100.", "rev-vdW-DF2 relaxation of a slab in our DFT code, 8 runs (132 to 134 atoms): 190 to 1,867 s each on 16 vCPUs (AMD EPYC, Intel Xeon).", "rev-vdW-DF2 single point on a slab in our DFT code, with a search for lower electronic states, 3 runs (132 to 134 atoms): 56 to 703 s each on 16 vCPUs (AMD EPYC).", "a search for a fragment's poses with the learned potential PET-MAD (102 atoms): 340 s on 16 vCPUs (AMD EPYC).", "a search for a fragment's poses among spectators with the learned potential PET-MAD (134 atoms): 443 s on 16 vCPUs (Intel Xeon).", "r²SCAN+rVV10 single point on a slab in our DFT code, with a search for lower electronic states, 2 runs (132 to 134 atoms): 345 to 1,182 s each on 16 vCPUs (AMD EPYC, Intel Xeon).", "optB88-vdW single point on a slab in our DFT code, with a search for lower electronic states, 2 runs (132 to 134 atoms): 73 to 97 s each on 16 vCPUs (AMD EPYC).", "RPBE single point on a slab in our DFT code, with a search for lower electronic states, 2 runs (132 to 134 atoms): 42 to 251 s each on 16 vCPUs (AMD EPYC, Intel Xeon).", "rev-vdW-DF2 force constants of an adsorbate by finite differences in our DFT code (134 atoms): 447 s on 16 vCPUs (AMD EPYC)."]}